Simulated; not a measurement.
{"formula": "ZrNb5Mo6", "space_group": "Immm", "property": "relaxed structure and formation energy", "method": {"name": "r²SCAN", "program": "dft", "known_error": "On alloys and other crystals with few anions or none in our tests, it missed measured formation enthalpies by 0.05 eV per atom and volumes by 1.5% on average. Its competing phases and elements may have used any of our builds. Put on one zero, their energies agreed within 0.13 meV per atom in nine of ten, but about one magnetic run in fifty ended in another state."}, "notes": ["A learned potential took the relaxation's first steps, and DFT finished it. No distortion of lower symmetry was looked for, except any that an order of spins or orbitals brings, so the crystal may be unstable against one.", "The hull is built from a list of measured and predicted phases of these elements, in the same method. Most of those were relaxed by a learned potential and then loosely by DFT, which in a few left the potential's cell as it was.", "In our tests the cohesive energies of 22 transition metals missed by 0.4 eV per atom on average, and a compound carries its elements' errors in proportion.", "The states at the Fermi level are averaged over about 0.1 eV.", "A label such as Nb1 counts that element's sites, in the structure's order.", "The formation energy is relative to ω-Zr (lower in r²SCAN than its usual form), bcc Nb and bcc Mo.", "Our list of phases has no other structure of this formula, so none was compared."], "values": {"formation_energy_eV_per_atom": -0.083, "energy_above_hull_meV_per_atom": 43, "cohesive_energy_eV_per_atom": 6.05, "band_gap_eV": 0.0, "states_at_fermi_level_per_eV_per_atom": 0.67, "unenhanced_sommerfeld_coefficient_mJ_per_K2_per_mol_of_atoms": 1.59, "density_g_per_cm3": 9.24, "volume_Å3_per_atom": 16.94, "magnetic_order": "none", "dimensions_of_bonding": 3, "is_polar": false, "nearest_neighbours_Å": {"Nb–Mo": 2.76, "Zr–Mo": 2.82}, "neighbours": {"Zr": "8 Mo (4 at 2.82 and 4 at 2.84 Å) and 6 Nb at 3.24 Å", "Nb1": "8 Mo (4 at 2.78 and 4 at 2.82 Å), 4 Nb at 3.24 Å and 2 Zr at 3.24 Å", "Nb2": "8 Mo (2 at 2.78 and 6 at 2.79 Å) and 6 Nb (2 at 3.23 and 4 at 3.24 Å)", "Nb3": "8 Mo (2 at 2.76, 4 at 2.81 and 2 at 2.83 Å), 4 Nb (2 at 3.23 and 2 at 3.24 Å) and 2 Zr at 3.24 Å", "Mo1": "6 Nb (4 at 2.78 and 2 at 2.83 Å), 2 Zr at 2.82 Å and 6 Mo (1 at 3.16, 4 at 3.26 and 1 at 3.31 Å)", "Mo2": "7 Nb at 2.76 to 2.82 Å, 1 Zr at 2.84 Å and 6 Mo at 3.19 to 3.27 Å"}, "lowest_mixture_of_other_formulas": [{"formula": "Nb5Mo4", "space_group": "P-3m1", "share_of_atoms": 0.75, "formation_energy_eV_per_atom": -0.125, "structure_is_by_analogy": true}, {"formula": "ZrMo2", "space_group": "Fd-3m", "share_of_atoms": 0.25, "formation_energy_eV_per_atom": -0.13, "structure_is_from": "the Materials Project"}], "energy_above_that_mixture_meV_per_atom": 43}, "structure": {"cell": {"a": 4.578, "b": 6.475, "c": 13.721}, "sites": [["Zr", "2a", 0, 0, 0], ["Nb", "2d", 0.5, 0, 0.5], ["Nb", "4i", 0, 0, 0.3332], ["Nb", "4j", 0.5, 0, 0.1674], ["Mo", "4h", 0, 0.2443, 0.5], ["Mo", "8l", 0, 0.2529, 0.169]], "relaxed_in": "r²SCAN", "before_relaxation": {"source": "a calculated one from the Alexandria database", "space_group": "Immm", "cell": {"a": 4.611, "b": 6.498, "c": 13.748}, "sites": [["Zr", "2a", 0, 0, 0], ["Nb", "2d", 0.5, 0, 0.5], ["Nb", "4i", 0, 0, 0.3331], ["Nb", "4j", 0.5, 0, 0.1672], ["Mo", "4h", 0, 0.2445, 0.5], ["Mo", "8l", 0, 0.2527, 0.1688]]}}, "notes_on_the_results": {"notes": ["No lower state came from starting with parallel or opposed spins."]}, "run_times": {"relaxation_and_ground_state": ["The learned potential PET-MAD, first guess at the structure, which DFT may not use (12 atoms): 13 s on 4 vCPUs (AMD EPYC).", "r²SCAN single point, 9 runs (12 atoms): from 8 s (160 k-points, light settings) to 32 s (160 k-points, spin-polarised, light settings) on 4 vCPUs (AMD EPYC), summing to 3.1 min.", "r²SCAN single point, 2 runs: 12 s (12 atoms, 480 k-points) and 22 s (24 atoms, 80 k-points, spin-polarised, light settings) on 16 vCPUs (AMD EPYC).", "r²SCAN relaxation, 2 runs (12 atoms): 10 s (192 k-points, 5 steps) and 19 s (480 k-points, 4 steps) on 16 vCPUs.", "r²SCAN single point with band energies (12 atoms, 240 k-points, bands at 194 k-points): 16 s on 16 vCPUs (AMD EPYC).", "Together these used 34 vCPU-minutes."]}}